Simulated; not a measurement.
{"material": "amorphous Si₇₉Ti₂₁ oxide", "nominal_atomic_percent": {"O": 66.67, "Si": 26.33, "Ti": 7.0}, "how_its_cells_were_made": "The learned potential PET-MAD-S 1.6 cooled 6 melts of about 100 atoms (starting temperature 4000 to 4500 K) at 87 to 98 K/ps, with its pressure corrected to DFT's, to 45% of their starting temperature, and then to 300 K in a few ps. VASP, in r²SCAN+rVV10 without spin, then relaxed each glass's atoms and volume at 0 K. Springs kept the hot anions from pairing. So fast a quench leaves more disorder than a real glass has, and the composition may really crystallise or unmix.", "cell": "Number 5 of 6. One cell's values scatter about the glass's.", "atoms_in_the_cell": {"O": 66, "Si": 26, "Ti": 7}, "structure": {"method": "A learned potential's quench, last relaxed in r²SCAN+rVV10 by our DFT code.", "cubic_cell_side_angstrom": 11.159, "positions_angstrom": {"O": [[10.59, 4.92, 8.22], [6.08, 10.69, 6.14], [1.26, 11.06, 8.51], [8.41, 3.15, 8.68], [8.74, 5.76, 6.35], [5.43, 7.4, 2.63], [2.9, 4.38, 8.39], [1.09, 3.92, 10.81], [1.13, 1.38, 0.04], [1.86, 0.89, 6.21], [2.07, 8.17, 5.49], [0.38, 7.05, 3.93], [0.88, 2.43, 8.08], [0.81, 8.51, 8.31], [8.27, 0.53, 5.21], [11.0, 10.56, 2.1], [5.23, 2.95, 2.09], [9.45, 2.9, 5.79], [9.58, 9.76, 7.81], [6.73, 9.53, 4.24], [9.41, 1.37, 0.73], [6.38, 9.06, 10.67], [8.15, 7.2, 4.06], [1.73, 0.52, 3.57], [2.66, 9.26, 9.96], [3.07, 9.53, 7.43], [7.95, 7.35, 1.17], [7.29, 8.1, 6.39], [7.89, 2.63, 2.48], [0.19, 9.72, 4.51], [0.08, 9.9, 10.89], [8.76, 10.21, 10.26], [6.28, 3.53, 4.33], [4.24, 5.33, 1.34], [5.9, 4.13, 9.51], [10.54, 5.83, 10.74], [2.7, 7.06, 2.66], [8.23, 5.48, 9.5], [0.37, 7.95, 1.53], [4.4, 10.49, 0.28], [2.72, 3.05, 1.47], [6.34, 0.76, 10.3], [3.92, 7.84, 0.53], [10.44, 1.09, 4.05], [5.25, 1.9, 8.05], [9.71, 7.38, 8.76], [6.3, 5.93, 5.38], [4.51, 4.18, 6.23], [6.19, 0.99, 3.67], [0.81, 5.43, 1.82], [2.22, 9.72, 1.37], [10.62, 7.92, 6.24], [7.64, 9.67, 1.87], [3.38, 2.54, 10.18], [1.58, 4.11, 6.02], [10.52, 0.72, 6.65], [3.47, 10.4, 4.96], [7.01, 3.81, 6.77], [7.69, 0.43, 8.09], [7.76, 3.44, 0.05], [3.44, 4.41, 3.57], [3.6, 1.96, 4.73], [4.74, 8.34, 5.81], [5.29, 10.46, 8.76], [10.04, 3.81, 1.28], [10.1, 0.86, 9.21]], "Si": [[3.93, 3.92, 2.09], [0.25, 11.05, 3.58], [0.64, 9.48, 1.16], [9.65, 1.34, 5.43], [0.78, 0.97, 7.4], [1.95, 9.6, 8.58], [6.17, 0.7, 8.62], [7.53, 4.01, 9.73], [1.1, 6.86, 2.5], [0.51, 8.21, 5.04], [8.78, 2.8, 1.13], [2.69, 0.64, 4.86], [6.85, 11.14, 4.73], [9.79, 5.88, 9.31], [7.72, 6.73, 5.56], [3.31, 9.3, 0.26], [6.17, 9.07, 5.78], [5.6, 10.45, 10.38], [0.02, 4.73, 0.59], [2.1, 2.67, 0.02], [4.11, 6.89, 1.83], [6.41, 2.51, 3.1], [10.45, 8.41, 7.78], [3.31, 9.1, 5.92], [6.03, 4.38, 5.66], [8.98, 10.9, 8.8]], "Ti": [[7.19, 8.0, 2.7], [1.22, 4.15, 7.8], [3.14, 3.67, 5.16], [8.78, 4.02, 7.06], [4.39, 3.32, 8.89], [10.68, 0.53, 10.89], [7.98, 8.97, 0.29]]}}, "density": {"method": "The volume that VASP's r²SCAN+rVV10 gave after the learned potential's quench.", "known_error": "It was 4% from the measured density (root mean square) in 45 oxide glasses and dense films.", "g_per_cm3": 2.53}, "thermal_conductivity": {"method": "Calculated by the harmonic theory of Allen and Feldman, in r²SCAN+rVV10 without spin, by our plane-wave PAW DFT code. That relaxed the cell's atoms again at its volume, to 0.003 eV/Å, and found its force constants by perturbation theory, at 500 eV and Γ. They were interpolated to 4×4×4 wavevectors, with the long-ranged forces of the Born charges. A mode's diffusivity sums its couplings to the others by the heat flux, and we gave that sum's delta function a Gaussian's standard deviation of 1.5 meV, which is four spacings of the lower half of the modes. The modes have Bose–Einstein statistics, and the structure is frozen at every temperature. Anharmonicity, the long free paths of sound waves, any electrons' heat and a film's interfaces are left out.", "known_error": "It usually reads low, and it failed its check on films. For about 55 bulk oxide glasses at room temperature, it gave a median 0.8 of the measured value, and 0.65 to 1.1 for eight in ten. About a quarter of those were measured as diffusivities, which we multiplied by our own heat capacities. For 19 oxide and nitride films the median was 0.8 too, but that range was 0.5 to 1.6, and it predicted the changes between one laboratory's films no better than assuming none. In–Zn and In–Ga–Zn oxides read 0.45 to 0.75, and no oxide of Hf or Zr could be checked. Other temperatures are nearly unchecked, and the cold values can be much lower still, as Si₃N₄'s was at 100 K.", "cautions": ["Some of these results are doubtful; see the notes after them."], "at_300_k_w_per_m_k": 0.799, "along_x_y_and_z_at_300_k_w_per_m_k": [0.879, 0.791, 0.727], "by_temperature_w_per_m_k": {"100 K": 0.407, "150 K": 0.556, "200 K": 0.662, "250 K": 0.739, "300 K": 0.799, "400 K": 0.882, "500 K": 0.934, "600 K": 0.969}, "notes_on_the_results": {"cautions": ["In this cell, some interpolated modes away from Γ are imaginary, and are left out."]}}, "dielectric_response": {"method": "Perturbation theory in r²SCAN+rVV10 by our DFT code, on a shifted 2×2×2 mesh, with the ions' part from the harmonic modes at Γ. One soft mode can dominate that part in a cell.", "known_error": "These weren't themselves checked against measurements. In 356 oxide cells both constants were a median 2% above those of a method in VASP, whose static constant erred by about 25% against measured oxides. That one was 1.6 to 1.8 times too high for five of nine films with much La or Zr, and only 0.4 to 0.6 of the four highest measured constants, those of Nb₂O₅, SrTa₂O₆, LaLuO₃ and a bismuth borate.", "electronic_dielectric_constant": 2.59, "static_dielectric_constant": 5.77, "mean_born_charges_e": {"O": -1.74, "Si": 3.38, "Ti": 3.85}}, "run_times": ["r²SCAN+rVV10 relaxation, perturbation theory with a field and Allen–Feldman sums in our DFT code (99 atoms): 495 s on 16 vCPUs (AMD EPYC)."]}